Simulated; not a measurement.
{"formula": "Mg4NiIr", "space_group": "P4/mmm", "property": "magnetic moments under pressure", "method": {"name": "r²SCAN, from cells of slightly less and more volume with the shape and atoms relaxed, at 0 K", "program": "dft", "known_error": "In our tests of r²SCAN on three strongly magnetic metals, the net moment's fall with pressure was within 12% of the measured one in two of them, but three times too small in YFe₂, and in 29 crystals whose d ln m/d ln V was 1 or more, another meta-GGA found no magnetic order in half, and typically differed by a factor of two in the rest."}, "notes": ["The values leave out spin–orbit coupling."], "caution": "The crystal's structure or ground state is in some doubt; see the notes after the results.", "values": {"log_moment_slope_with_log_volume": 5.55, "hydrostatic_bulk_modulus_GPa": 64.0}, "structure": {"cell": {"a": 3.145, "c": 10.104}, "sites": [["Mg", "2g", 0, 0, 0.3565], ["Mg", "2h", 0.5, 0.5, 0.143], ["Ni", "1a", 0, 0, 0], ["Ir", "1d", 0.5, 0.5, 0.5]], "relaxed_in": "r²SCAN", "starting_structure": "a calculated one from the Alexandria database"}, "ground_state": {"method": "r²SCAN", "program": "dft", "energy_above_hull_meV_per_atom": 74, "magnetic_order": "antiferromagnetic", "kind_of_order_is_decided_in_this_method": false}, "notes_on_the_results": {"notes": ["With 2% less and more volume (steps of 0.02 in ln V), and the shape and atoms relaxed, in the same magnetic order, the pressure changes by +1.35 and −1.21 GPa, which is a bulk modulus of 64.0 GPa. Each 1% of volume changes a by 0.12% and c by 0.76%.", "The integral of the spin density's size, which is 0.08 μB per atom, changes by −13.57% when squeezed and by +8.63% when stretched, so d ln m/d ln V is 5.55.", "The remaining notes are on the crystal's structure and ground state.", "The magnetic order is undecided, since the lowest states are too close to rank with confidence. DFT often gives a metal weak moments that the real one lacks, so this one's may not be real."]}, "run_times": {"this_property": ["r²SCAN relaxation in a fixed cell, 5 runs (12 atoms, 484 k-points, spin-polarised): from 21 s (1 step) to 83 s (3 steps) on 16 vCPUs (Intel Xeon), summing to 4.4 min."]}}